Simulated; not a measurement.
{"film": "amorphous Si₃N₄", "guest": "Ti", "charge": "+1", "method": "Plane-wave PAW DFT in our DFT code, at Γ, in fixed periodic cells with one added atom of the guest. Many starts were proposed by a learned potential, and r²SCAN found every structure here, with a cutoff of 330 eV, coarse grids and a held total spin. Energies are single points at those structures, with a free spin and the program's search for lower electronic states, in r²SCAN, r²SCAN+rVV10 and PBEsol at 570 eV, and in HSE06 and DD-PBE0 at 510 eV. (The cutoffs are smooth, and the program's warnings quote their upper ends, 10% higher.) Another method may prefer another site, spin or path than r²SCAN's. DD-PBE0 is PBE0 with 1/ε∞ of exact exchange, here 0.24. A full shell with a wide gap was tested for a magnetic state only in r²SCAN. There is no spin–orbit coupling, and no thermal or zero-point term. A cell's highest filled and lowest empty Kohn–Sham levels are given where they lie at the guest, shifted for its images, which can put them outside the gap.", "cells": "The film is modelled by 6 periodic cells, with no surface, which were chosen from 32 for a low energy, a wide gap and few dangling bonds. First learned NEP potentials quenched them from the melt at a median rate of about 20 K/ps and a chosen density, with springs against gas molecules, and the learned PET-MAD-S 1.6 annealed those. r²SCAN, in an earlier build of our DFT code, then aged each by keeping whichever of over 100 local disturbances lowered it, and r²SCAN+rVV10 relaxed it to zero stress. This record uses 4 of them.", "check_against_measurements": "This film and charge haven't been checked. In the method's main check, which it missed, singly charged ions' barriers in SiO₂ and As₂Se₃ were about a quarter too low. Six looser comparisons were from 56% too low to 31% too high, and four disputed or doubtful measurements were missed by factors of 2 to 9.", "known_errors": "Cells' barriers scatter by a median 21% of their mean. A missed chain leaves a barrier too high, and a missed site too low. Searched twice as hard from another seed, 11 barriers under 2.8 eV moved by a mean of 7% (37% at worst). Higher ones are usually too high: 11 moved by a mean of 12% (39% at worst), mostly downwards. The RPA, at r²SCAN's structures, differed from 113 full shells' barriers by a mean of 4%, and VASP's r²SCAN from 14 barriers by 1%. In cells four times as large, 9 barriers at charge +1 moved by a mean of 1.4%, and 3 other saddles weren't found again. Real films have rarer and deeper traps, and other defects, than a few small cells do.", "film_alone": {"atoms_in_a_cell": {"N": 64, "Si": 48}, "density_g_per_cm3": 3.08, "r²SCAN_permittivity_at_Γ_as_a_median_of_three_cells": {"static": 8.44, "optical": 4.11}, "gap_at_Γ_eV": {"r²SCAN": 3.44, "r²SCAN+rVV10": 3.4, "PBEsol": 2.91, "HSE06": 4.31, "DD-PBE0": 4.98}, "flaws_summed_over_these_cells": {"N with 4 bonds": 14, "N with 2 bonds": 8, "Si with 5 bonds": 6}}, "definitions": "A cell's barrier is the highest top on the lowest chain of hops found that takes the guest from its lowest site to a site at least 10 Å away, and counts from the lowest site. The search, in r²SCAN, pulled the guest from the low sites in many directions, ran elastic bands between some of them, converged the saddles that mattered, and relaxed to both sides of each. The other methods were run only at the first site and r²SCAN's one or two highest tops, so they can miss their own highest. It's that atom's own barrier, with no field and no other defect. The charge is the whole cell's, and the barrier has no correction for its images. The film's strain energy is that of its atoms as they stand, with the guest taken away, over the untouched film. Its lasting change compares the last site with the first, each emptied and relaxed. Two of the film's atoms count as bonded up to 0.33 Å over their covalent radii's sum, unless both are Si, Ge, B or P and they share two or more N, O or C neighbours. A bond is listed as broken or made only if their distance also changes by over 0.5 Å, and a metal's contacts with metals, Si or Ge aren't listed.", "this_charge's_mean_energy_over_the_stablest_at_mid-gap_eV": {"r²SCAN": 0.1, "HSE06": 0.0}, "mean_barrier_eV": {"r²SCAN": 4.09, "r²SCAN+rVV10": 4.1, "PBEsol": 3.79, "HSE06": 4.12, "DD-PBE0": 4.12}, "methods_spread_percent_of_r²SCAN's": 8, "methods_agree_on_the_cells'_order": false, "rates": {"about": "log₁₀ of the rate a second of such a move, from each method's mean barrier, with an assumed prefactor of 10¹³ a second, no field, and the film and the charge unchanged. An error of 0.2 eV is 1.5 powers of ten at 400 °C.", "100 °C": {"r²SCAN": -42.2, "r²SCAN+rVV10": -42.4, "PBEsol": -38.2, "HSE06": -42.6, "DD-PBE0": -42.6, "r²SCAN's_slowest_and_fastest_cells": [-48.8, -31.7]}, "400 °C": {"r²SCAN": -17.6, "r²SCAN+rVV10": -17.7, "PBEsol": -15.4, "HSE06": -17.8, "DD-PBE0": -17.8, "r²SCAN's_slowest_and_fastest_cells": [-21.3, -11.8]}}, "by_cell": {"cell 1": {"search": "11 paths that a learned potential proposed, 646 pulls (200 of them drawing together atoms of the film that had lost a bond) and 20 bands met 203 sites and 63 converged saddles, in 21,025 force calls, of which the last 7,653 gained little or nothing.", "barrier_eV": {"r²SCAN": 3.31, "r²SCAN+rVV10": 3.32, "PBEsol": 2.95, "HSE06": 3.21, "DD-PBE0": 3.2}, "r²SCAN": {"lowest_site": {"film's_bonds_changed": {"broken": {"Si–N": 4}, "made": {"Si–N": 2, "Si–Si": 1}}, "neighbours_Å": "N 2.00, N 2.01, N 2.12, N 2.18, N 2.52, N 2.81", "guest's_Bader_charge_e": 1.85, "cell's_moment_μB": 1.0, "guest's_Hirshfeld_moment_μB": 0.86, "highest_filled_level": {"over_the_film's_valence_edge_eV": 1.16, "share_on_the_guest": 0.77}, "lowest_empty_level": {"over_the_film's_valence_edge_eV": 2.31, "share_on_the_guest": 0.67}, "film's_strain_energy_eV": 6.63, "atoms_within_3.6_Å_of_the_guest_xyz": "N 1.16 1.62 0.06; N 0.75 -1.79 0.51; N -0.87 0.52 1.86; N -1.70 -1.34 -0.27; N 0.95 0.18 -2.33; Si -0.78 -2.48 0.62; N -1.49 2.38 -0.06; Si 2.57 1.01 0.75; Si 0.11 2.85 0.50; Si -2.16 1.52 1.35; Si 0.47 1.09 2.77; N 1.99 0.37 2.26; Si 2.52 -0.60 -1.89; N 3.23 -0.27 -0.30; Si -1.98 -1.86 -1.95; Si -3.32 -0.55 -0.37; N -2.79 -0.38 -2.05; Si 0.62 -1.29 -3.26"}, "highest_top": {"distance_from_the_lowest_site_Å": 10.0, "film's_bonds_changed_since_then": {"broken": {"Si–N": 4, "Si–Si": 1}, "made": {"Si–N": 5}}, "neighbours_Å": "N 2.16, N 2.22, Si 2.26, N 2.28, N 2.34, N 2.80", "guest's_Bader_charge_e": 1.46, "cell's_moment_μB": 1.0, "guest's_Hirshfeld_moment_μB": 1.02, "highest_filled_level": {"over_the_film's_valence_edge_eV": 0.4, "share_on_the_guest": 0.27}, "lowest_empty_level": {"over_the_film's_valence_edge_eV": 1.58, "share_on_the_guest": 0.72}, "film's_strain_energy_eV": 2.93, "atoms_within_3.6_Å_of_the_guest_xyz": "N 1.99 0.19 -0.83; N 0.85 -2.01 0.41; Si -2.01 0.99 0.29; N -1.18 1.41 -1.35; N -2.21 -0.76 0.07; Si 2.42 -1.40 -0.09; N 0.44 -0.17 2.76; Si 0.38 -1.81 2.24; Si -1.07 0.35 -2.80; Si 2.89 0.87 0.49; N 0.56 -0.13 -3.17; N -0.66 2.27 2.26; Si 2.00 0.58 -2.52; N -1.75 -1.19 -2.50; N -1.23 -2.16 2.19; Si -1.03 0.84 3.05; N 2.22 2.18 1.23; Si -2.59 -1.31 1.67; N 3.02 -0.65 1.33; Si 0.14 -3.40 -0.48; Si -3.04 -1.07 -1.42"}, "hops": [{"top_eV": 2.98, "neighbours_at_the_top_Å": "N 1.87, N 1.90, N 2.12, N 2.54, N 2.66", "next_site_eV": 1.58, "neighbours_there_Å": "N 2.07, N 2.10, N 2.17, N 2.25, N 2.33", "guest_moves_Å": 4.7, "film's_largest_move_Å": 1.0, "lesser_sites_passed": 2}, {"top_eV": 2.46, "neighbours_at_the_top_Å": "N 2.06, N 2.10, N 2.17, N 2.27, N 2.30", "next_site_eV": 1.48, "neighbours_there_Å": "N 2.05, N 2.12, N 2.14, N 2.21, N 2.32", "guest_moves_Å": 0.1, "film's_largest_move_Å": 1.2}, {"top_eV": 2.06, "neighbours_at_the_top_Å": "N 2.01, N 2.04, N 2.13, N 2.13", "next_site_eV": 0.49, "neighbours_there_Å": "N 1.99, N 2.15, N 2.23, Si 2.46, N 2.52, N 2.83", "guest_moves_Å": 1.0, "film's_largest_move_Å": 1.1, "lesser_sites_passed": 3}, {"top_eV": 2.44, "neighbours_at_the_top_Å": "N 2.08, N 2.16, N 2.27, N 2.82, N 2.87, Si 3.06", "next_site_eV": 1.81, "neighbours_there_Å": "N 2.17, N 2.31, N 2.33, N 2.47, N 2.60, N 2.65", "guest_moves_Å": 2.4, "film's_largest_move_Å": 1.0, "lesser_sites_passed": 2}, {"top_eV": 2.79, "neighbours_at_the_top_Å": "N 2.20, N 2.24, N 2.34, N 2.44, N 2.61, N 2.78", "next_site_eV": 1.39, "neighbours_there_Å": "N 2.17, N 2.19, N 2.32, N 2.37, N 2.41, Si 2.41, N 2.78, N 2.83", "guest_moves_Å": 1.6, "film's_largest_move_Å": 0.9, "lesser_sites_passed": 1}, {"top_eV": 3.31, "neighbours_at_the_top_Å": "N 2.16, N 2.22, Si 2.26, N 2.28, N 2.34, N 2.80", "next_site_eV": 2.12, "neighbours_there_Å": "N 2.13, N 2.21, N 2.24, N 2.33, Si 2.43, N 2.48, N 2.61, Si 2.63", "guest_moves_Å": 3.2, "film's_largest_move_Å": 1.0, "lesser_sites_passed": 2}], "film's_bonds_changed_at_the_end": {"broken": {"Si–N": 3, "Si–Si": 1}, "made": {"Si–N": 5}}, "lasting_change_in_the_film_eV": -0.6}}, "cell 2": {"search": "3 paths that a learned potential proposed, 407 pulls (130 of them drawing together atoms of the film that had lost a bond) and 13 bands met 174 sites and 27 converged saddles, in 13,918 force calls, of which the last 7,262 gained little or nothing.", "barrier_eV": {"r²SCAN": 4.46, "r²SCAN+rVV10": 4.46, "PBEsol": 4.15, "HSE06": 4.76, "DD-PBE0": 4.75}, "r²SCAN": {"lowest_site": {"film's_bonds_changed": {"broken": {"Si–N": 6}, "made": {"Si–N": 4, "Si–Si": 1}}, "neighbours_Å": "N 1.94, N 2.01, N 2.16, N 2.29, N 2.49, N 2.87", "guest's_Bader_charge_e": 1.82, "cell's_moment_μB": 1.0, "guest's_Hirshfeld_moment_μB": 0.88, "highest_filled_level": {"over_the_film's_valence_edge_eV": 0.63, "share_on_the_guest": 0.73}, "lowest_empty_level": {"over_the_film's_valence_edge_eV": 2.05, "share_on_the_guest": 0.69}, "film's_strain_energy_eV": 5.85, "atoms_within_3.6_Å_of_the_guest_xyz": "N -0.81 0.88 1.52; N 0.70 -1.88 -0.03; N 2.03 0.74 0.15; N 0.96 -0.28 -2.06; N -1.90 -1.38 0.84; Si -2.36 0.14 1.47; Si -0.44 -2.56 1.10; Si 1.65 -1.79 -1.42; N -1.17 2.36 -1.16; Si 2.16 0.95 -1.64; Si -0.24 -0.44 -3.32; Si -0.59 2.29 2.43; Si 3.33 -0.52 0.43; N 1.46 2.46 -1.96; N -3.33 0.96 0.26; Si -2.81 1.71 -1.22; N -1.72 -1.33 -2.77; N 0.45 -2.35 2.67"}, "highest_top": {"distance_from_the_lowest_site_Å": 3.3, "film's_bonds_changed_since_then": {"broken": {"Si–N": 5}, "made": {"Si–N": 5}}, "neighbours_Å": "N 1.90, N 2.04, N 2.22, Si 2.37, Si 2.57, N 2.59, N 2.63, N 2.68, N 2.83", "guest's_Bader_charge_e": 1.64, "cell's_moment_μB": 1.0, "guest's_Hirshfeld_moment_μB": 0.6, "highest_filled_level": {"over_the_film's_valence_edge_eV": 1.21, "share_on_the_guest": 0.45}, "lowest_empty_level": {"over_the_film's_valence_edge_eV": 2.09, "share_on_the_guest": 0.64}, "film's_strain_energy_eV": 7.16, "atoms_within_3.6_Å_of_the_guest_xyz": "N 1.75 -0.36 0.64; N -0.80 0.64 -1.77; N -1.09 -1.05 1.62; Si 0.66 -0.57 -2.21; Si -1.48 0.90 1.90; N 0.07 1.62 2.03; Si -1.11 2.17 -0.96; N -1.66 -1.83 -0.90; N 0.45 2.57 -0.60; Si 1.62 0.73 2.03; N -2.23 1.68 0.46; Si -1.92 -0.62 -2.08; Si 0.26 -2.31 1.95; Si -2.40 -1.99 0.61; Si -0.34 -2.69 -1.75; N 0.38 -3.20 0.35; Si 3.25 -0.99 -0.04; N 2.20 -0.36 -2.61; N -0.74 -1.40 -3.12"}, "hops": [{"top_eV": 3.93, "neighbours_at_the_top_Å": "N 1.96, N 1.98, N 2.21, N 2.28, N 2.43, N 2.91", "next_site_eV": 0.48, "neighbours_there_Å": "N 1.95, N 2.00, N 2.27, N 2.35, N 2.40, N 2.84", "guest_moves_Å": 0.1, "film's_largest_move_Å": 2.3, "lesser_sites_passed": 1}, {"top_eV": 1.72, "neighbours_at_the_top_Å": "N 1.99, N 2.00, N 2.05, N 2.38, N 2.78, N 2.88", "next_site_eV": 0.35, "neighbours_there_Å": "N 1.98, N 2.02, N 2.05, N 2.16", "guest_moves_Å": 1.4, "film's_largest_move_Å": 1.8, "lesser_sites_passed": 1}, {"top_eV": 4.46, "neighbours_at_the_top_Å": "N 1.90, N 2.04, N 2.22, Si 2.37, Si 2.57, N 2.59, N 2.63, N 2.68, N 2.83", "next_site_eV": 1.47, "neighbours_there_Å": "N 1.96, N 2.07, N 2.10, N 2.16, Si 2.34, N 2.41", "guest_moves_Å": 2.9, "film's_largest_move_Å": 3.1, "lesser_sites_passed": 2}, {"top_eV": 3.56, "neighbours_at_the_top_Å": "N 2.04, Si 2.29, N 2.38, N 2.40, N 2.42, N 2.46, Si 2.57, N 2.57, Si 2.70", "next_site_eV": 1.65, "neighbours_there_Å": "N 1.97, N 2.15, N 2.19, Si 2.39, N 2.42, N 2.58, N 2.61", "guest_moves_Å": 3.2, "film's_largest_move_Å": 0.3, "lesser_sites_passed": 3}, {"top_eV": 4.25, "top_is": "the highest point of a pull or a band, as no saddle converged", "neighbours_at_the_top_Å": "N 2.04, N 2.10, N 2.25, N 2.27, Si 2.36, Si 2.54, N 2.55, N 2.69", "next_site_eV": 1.22, "neighbours_there_Å": "N 1.92, N 1.98, N 2.13, N 2.56, Si 2.58", "guest_moves_Å": 4.5, "film's_largest_move_Å": 0.7, "lesser_sites_passed": 2}, {"top_eV": 2.94, "neighbours_at_the_top_Å": "N 1.83, N 2.00, N 2.15, Si 2.53, N 2.80", "next_site_eV": 0.83, "neighbours_there_Å": "N 1.92, N 2.09, N 2.21, N 2.34, Si 2.40, N 2.86", "guest_moves_Å": 0.5, "film's_largest_move_Å": 1.5}], "film's_bonds_changed_at_the_end": {"broken": {"Si–N": 5, "Si–Si": 1}, "made": {"Si–N": 6}}, "lasting_change_in_the_film_eV": -0.23}}, "cell 3": {"search": "27 paths that a learned potential proposed, 1414 pulls (381 of them drawing together atoms of the film that had lost a bond) and 54 bands met 358 sites and 100 converged saddles, in 40,260 force calls, of which the last 7,427 gained little or nothing. It had gone on from a lower site that was found after it first ended.", "barrier_eV": {"r²SCAN": 3.99, "r²SCAN+rVV10": 4.02, "PBEsol": 3.6, "HSE06": 4.03, "DD-PBE0": 4.03}, "r²SCAN": {"lowest_site": {"film's_bonds_changed": {"broken": {"Si–N": 3}, "made": {"Si–N": 1, "Si–Si": 1}}, "neighbours_Å": "N 2.01, N 2.04, N 2.20, N 2.43, N 2.70, N 2.91", "cell's_moment_μB": 1.0, "guest's_Hirshfeld_moment_μB": 0.93, "lowest_empty_level": {"over_the_film's_valence_edge_eV": 1.28, "share_on_the_guest": 0.76}, "film's_strain_energy_eV": 4.78, "atoms_within_3.6_Å_of_the_guest_xyz": "N 1.55 -0.61 1.13; N -2.02 -0.26 -0.13; N -0.41 0.57 -2.08; N -0.55 0.68 2.27; Si 0.34 -0.85 2.34; N -0.40 -2.21 1.50; Si -0.03 -1.11 -2.63; N 1.57 -1.30 -2.07; Si -2.46 -1.74 -0.75; N -1.17 -2.15 -1.92; Si -3.16 0.98 -0.35; Si 0.76 1.74 -2.74; Si -2.38 0.90 2.46; N -2.88 1.84 1.13"}, "highest_top": {"distance_from_the_lowest_site_Å": 9.1, "film's_bonds_changed_since_then": {"broken": {"Si–N": 2, "Si–Si": 1}, "made": {"Si–N": 3}}, "neighbours_Å": "N 1.99, N 2.10, N 2.19, Si 2.31, Si 2.33, N 2.49, N 2.50", "guest's_Bader_charge_e": 1.37, "cell's_moment_μB": 1.0, "guest's_Hirshfeld_moment_μB": 0.91, "highest_filled_level": {"over_the_film's_valence_edge_eV": 1.18, "share_on_the_guest": 0.27}, "lowest_empty_level": {"over_the_film's_valence_edge_eV": 2.4, "share_on_the_guest": 0.47}, "film's_strain_energy_eV": 3.06, "atoms_within_3.6_Å_of_the_guest_xyz": "N -1.02 -0.28 -1.68; N 0.76 1.26 1.50; N 0.72 -2.05 -0.32; Si 1.87 -0.13 1.34; Si -1.08 1.44 1.47; N -1.41 2.05 -0.14; N -2.06 -0.11 1.41; Si -0.36 -1.79 -1.72; Si -1.94 1.11 -1.59; N 3.01 -0.03 0.15; Si -1.65 -1.68 2.17; N -0.36 -1.15 3.16; Si -0.36 -3.37 0.09; N 0.82 0.83 -3.36"}, "hops": [{"top_eV": 2.0, "top_is": "the highest point of a pull or a band, as no saddle converged", "neighbours_at_the_top_Å": "N 2.09, N 2.16, N 2.19, N 2.62, N 2.77", "next_site_eV": 0.41, "neighbours_there_Å": "N 2.10, N 2.19, N 2.19, Si 2.53, N 2.67, N 2.78", "guest_moves_Å": 0.4, "film's_largest_move_Å": 1.1, "lesser_sites_passed": 1}, {"top_eV": 2.81, "neighbours_at_the_top_Å": "N 1.85, N 2.14, N 2.23, N 2.35, N 2.36, Si 2.59", "next_site_eV": 0.51, "neighbours_there_Å": "N 1.86, N 2.13, N 2.27, N 2.36, N 2.38, Si 2.62, N 2.74", "guest_moves_Å": 2.1, "film's_largest_move_Å": 1.2, "lesser_sites_passed": 3}, {"top_eV": 3.36, "neighbours_at_the_top_Å": "N 1.90, N 2.10, N 2.28, N 2.32, Si 2.50, N 2.69, N 2.75, N 2.88", "next_site_eV": 0.85, "neighbours_there_Å": "N 1.89, N 2.20, N 2.23, N 2.34, N 2.38, N 2.60", "guest_moves_Å": 4.1, "film's_largest_move_Å": 0.5, "lesser_sites_passed": 1}, {"top_eV": 2.76, "neighbours_at_the_top_Å": "N 1.87, N 2.09, N 2.44, N 2.68, N 2.81, N 2.84, Si 2.87, N 2.89", "next_site_eV": 0.85, "neighbours_there_Å": "N 2.06, N 2.08, N 2.15, N 2.15, N 2.20, N 2.38", "guest_moves_Å": 3.5, "film's_largest_move_Å": 0.5, "lesser_sites_passed": 2}, {"top_eV": 2.87, "top_is": "the highest point of a pull or a band, as no saddle converged", "neighbours_at_the_top_Å": "N 2.16, N 2.16, N 2.18, N 2.20, N 2.38", "next_site_eV": 1.74, "neighbours_there_Å": "N 2.16, N 2.16, N 2.17, N 2.22, N 2.39, N 2.88", "guest_moves_Å": 0.2, "film's_largest_move_Å": 1.2, "lesser_sites_passed": 2}, {"top_eV": 3.99, "neighbours_at_the_top_Å": "N 1.99, N 2.10, N 2.19, Si 2.31, Si 2.33, N 2.49, N 2.50", "next_site_eV": 1.56, "neighbours_there_Å": "N 2.04, N 2.19, N 2.31, N 2.36", "guest_moves_Å": 4.4, "film's_largest_move_Å": 0.4, "lesser_sites_passed": 3}], "film's_bonds_changed_at_the_end": {"broken": {"Si–N": 2, "Si–Si": 1}, "made": {"Si–N": 3}}, "lasting_change_in_the_film_eV": 0.0}}, "cell 4": {"search": "8 paths that a learned potential proposed, 465 pulls (116 of them drawing together atoms of the film that had lost a bond) and 18 bands met 197 sites and 44 converged saddles, in 15,028 force calls, of which the last 7,573 gained little or nothing.", "barrier_eV": {"r²SCAN": 4.58, "r²SCAN+rVV10": 4.6, "PBEsol": 4.46, "HSE06": 4.48, "DD-PBE0": 4.5}, "r²SCAN": {"lowest_site": {"film's_bonds_changed": {"broken": {"Si–N": 2}, "made": {"Si–N": 1}}, "neighbours_Å": "N 1.97, N 2.10, N 2.23, N 2.42, Si 2.54, N 2.73", "guest's_Bader_charge_e": 1.64, "cell's_moment_μB": 1.0, "guest's_Hirshfeld_moment_μB": 0.87, "highest_filled_level": {"over_the_film's_valence_edge_eV": 0.83, "share_on_the_guest": 0.76}, "lowest_empty_level": {"over_the_film's_valence_edge_eV": 1.9, "share_on_the_guest": 0.72}, "film's_strain_energy_eV": 2.93, "atoms_within_3.6_Å_of_the_guest_xyz": "N -0.22 -1.03 1.66; N 1.48 1.48 0.16; N 0.73 -2.03 -0.59; N -0.04 1.35 -2.01; Si -2.32 1.02 -0.04; Si 0.06 -2.55 0.96; N -1.56 1.75 1.41; Si 0.72 2.62 -0.97; Si 0.93 0.20 -2.93; Si 0.61 -0.48 3.05; Si 1.89 1.94 1.77; N 2.49 0.18 -2.15; Si 0.02 -2.60 -2.10; N 2.06 0.45 2.61; Si 2.86 1.45 -1.06; N 0.29 -1.40 -3.25; N -2.46 2.31 -1.18"}, "highest_top": {"distance_from_the_lowest_site_Å": 7.4, "film's_bonds_changed_since_then": {"broken": {"Si–N": 4}, "made": {"Si–N": 4}}, "neighbours_Å": "N 2.01, N 2.20, N 2.27, N 2.28, Si 2.43, N 2.73", "guest's_Bader_charge_e": 1.45, "cell's_moment_μB": 1.0, "guest's_Hirshfeld_moment_μB": 1.5, "highest_filled_level": {"over_the_film's_valence_edge_eV": 1.3, "share_on_the_guest": 0.69}, "film's_strain_energy_eV": 4.67, "atoms_within_3.6_Å_of_the_guest_xyz": "N 0.88 -1.80 -0.19; N -0.82 -1.01 1.77; N 0.61 2.18 -0.09; N 0.94 0.21 -2.07; Si 0.20 1.71 -1.71; Si 0.48 -2.17 1.38; Si 1.65 -1.32 -1.55; N -2.60 -0.54 -0.62; N -1.43 1.43 -1.96; Si -2.47 -0.94 1.07; N -1.12 1.68 2.11; Si -0.49 0.28 2.90; N 2.72 0.00 1.15; Si -0.53 2.86 1.08; Si -2.89 0.62 -1.82; Si 2.27 2.76 -0.03; N 1.10 0.29 3.40"}, "hops": [{"top_eV": 3.84, "top_is": "the highest point of a pull or a band, as no saddle converged", "neighbours_at_the_top_Å": "N 2.09, N 2.19, N 2.27, Si 2.55, N 2.60, N 2.77", "next_site_eV": 1.35, "neighbours_there_Å": "N 2.08, N 2.18, N 2.20, N 2.31, N 2.59", "guest_moves_Å": 6.0, "film's_largest_move_Å": 0.2, "lesser_sites_passed": 1}, {"top_eV": 1.84, "neighbours_at_the_top_Å": "N 1.97, N 2.14, N 2.16, N 2.33, Si 2.54, N 2.56", "next_site_eV": 0.76, "neighbours_there_Å": "N 2.01, N 2.16, N 2.19, N 2.33, Si 2.52, N 2.54", "guest_moves_Å": 1.2, "film's_largest_move_Å": 1.1, "lesser_sites_passed": 3}, {"top_eV": 1.17, "neighbours_at_the_top_Å": "N 1.97, N 2.11, N 2.17, N 2.35, Si 2.55, N 2.58", "next_site_eV": 0.92, "neighbours_there_Å": "N 2.06, N 2.17, N 2.24, N 2.25, N 2.62", "guest_moves_Å": 1.1, "film's_largest_move_Å": 0.5, "lesser_sites_passed": 2}, {"top_eV": 2.66, "neighbours_at_the_top_Å": "N 2.05, N 2.16, N 2.21, N 2.36, N 2.46, Si 2.53", "next_site_eV": 2.34, "neighbours_there_Å": "N 2.05, N 2.23, N 2.27, N 2.29, N 2.35, Si 2.40, N 2.42", "guest_moves_Å": 3.1, "film's_largest_move_Å": 0.2, "lesser_sites_passed": 1}, {"top_eV": 4.58, "neighbours_at_the_top_Å": "N 2.01, N 2.20, N 2.27, N 2.28, Si 2.43, N 2.73", "next_site_eV": 3.69, "neighbours_there_Å": "N 1.96, N 2.15, N 2.24, N 2.33, N 2.34", "guest_moves_Å": 2.7, "film's_largest_move_Å": 1.3, "lesser_sites_passed": 2}, {"top_eV": 4.28, "neighbours_at_the_top_Å": "N 1.99, N 2.12, N 2.14, N 2.21, N 2.52", "next_site_eV": 3.71, "neighbours_there_Å": "N 1.97, N 2.00, N 2.14, N 2.22, N 2.49", "guest_moves_Å": 1.2, "film's_largest_move_Å": 0.7}], "film's_bonds_changed_at_the_end": {"broken": {"Si–N": 4}, "made": {"Si–N": 3}}, "lasting_change_in_the_film_eV": 1.83}}}, "doubts": ["Some of these results are doubtful; see the notes after them."], "notes_on_the_results": {"doubts": ["At the lowest site in cell 1, the guest binds to or undoes a flaw of the cell's own (N with 2 bonds, N with 4 bonds), which may hold some of the charge, and may be rarer in a real film.", "At the lowest site in cell 2, the guest binds to or undoes a flaw of the cell's own (N with 2 bonds, N with 4 bonds, Si with 5 bonds), which may hold some of the charge, and may be rarer in a real film.", "In cell 2 the guest leaves the film damaged, so a lower way probably exists, which may be a collective one.", "At the lowest site in cell 3, the guest binds to or undoes a flaw of the cell's own (N with 2 bonds, N with 4 bonds), which may hold some of the charge, and may be rarer in a real film.", "At the highest top in cell 4, in HSE06 and DD-PBE0, much of the spin lies in the film, away from the guest.", "At the lowest site in cell 4, the guest binds to or undoes a flaw of the cell's own (N with 2 bonds, N with 4 bonds), which may hold some of the charge, and may be rarer in a real film.", "In cell 4 the guest leaves the film damaged, so a lower way probably exists, which may be a collective one."]}, "run_times": ["further relaxations at one charge, in r²SCAN at the searches' cutoff, in our DFT code, 4 runs (113 atoms): 105 to 134 s each on one H100.", "a stretch of the search for hops, in r²SCAN at the searches' cutoff, in our DFT code, 11 runs (113 atoms): 780 to 3,999 s each on one H100.", "searches for saddles and their ends with a learned potential, and not DFT, 10 runs (113 atoms): 226 to 610 s each on one shared H100.", "saddles from proposed paths, in r²SCAN at the searches' cutoff, in our DFT code, 5 runs (113 atoms): 173 to 692 s each on one H100.", "bands that could complete a lower chain, in r²SCAN at the searches' cutoff, in our DFT code, 5 runs (113 atoms): 94 to 171 s each on one H100.", "single points in r²SCAN, with the search for lower states, in our DFT code, 16 runs (112 to 113 atoms): 25 to 639 s each on 8 vCPUs (AMD EPYC, AMD EPYC 9755, Intel Xeon).", "single points in r²SCAN, then r²SCAN+rVV10, then PBEsol, with the search for lower states, in our DFT code, 8 runs (113 atoms): 156 to 347 s each on 8 vCPUs (AMD EPYC 9755, Intel Xeon).", "single points in HSE06, then DD-PBE0, with the search for lower states, in our DFT code, 8 runs (113 atoms): 25 to 31 s each on one H100.", "relaxations of the film with the guest taken out, in r²SCAN at the searches' cutoff, in our DFT code, 5 runs (112 atoms): 147 to 286 s each on 4 vCPUs (AMD EPYC 9755, AMD EPYC 9845, Intel Xeon)."]}